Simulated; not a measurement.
{"formula": "HoMg2", "space_group": "P6_3/mmc", "property": "orbital make-up of the electronic states", "method": {"name": "r²SCAN, with Löwdin's projections of the states", "program": "our DFT code", "known_error": "In our tests on 61 crystals, our DFT code and VASP agreed within 0.05 eV on a centre and 1 point on a share nine times in ten, but another choice of orbitals often changes a share by 10 to 60% of itself, and typically moves a centre by 0.1 eV, or by 0.3 for an early metal's d and 0.7 for a metal's p."}, "notes": ["Our DFT code projects the states on free atoms' orbitals, made orthogonal by Löwdin's method, and our own script averages over energy, so counts and shares are approximate.", "A shell's centre is the mean energy of the middle 80% of its filled states, over all its element's atoms, and its marks are the means around their 10% and 90% points. Its count includes its share of the bonds, so a formally empty shell has one too.", "Energies are from the Fermi level, and states are counted down to −17 eV. A shell may have gaps between its marks, so its centre is a mean and needn't be a level. Weight in a distant band can pull a mark far out, and the centre too.", "Densities of states are of both spins, and are converged to about 5%, except beside narrow peaks and in dips. Those at the Fermi level are averaged over about 0.1 eV, so beside a steep edge they take in its tail.", "The rest of the states lies in shells that aren't named, such as most elements' outer s, or in no orbital, as between the atoms. Most metals' empty p shells aren't projected on, so their neighbours' counts and shares take in part of that weight.", "The d shell of Ho is wide enough to take in part of the neighbours' states, so its weight in the filled states and at the Fermi level can be too high.", "The remaining notes are on the crystal's structure and ground state.", "Ho is calculated as trivalent, with its 4f electrons held in the core, so their moment and levels are left out. Its PAW file is pslibrary's, regenerated with an added f projector that was set by agreement with VASP."], "structure": {"cell": {"a": 6.02, "c": 9.766}, "sites": [["Ho", "4f", "1/3", "2/3", 0.0644], ["Mg", "2a", 0, 0, 0], ["Mg", "6h", 0.8291, 0.6582, 0.25]], "relaxed_in": "r²SCAN", "starting_structure": "a calculated one from the Materials Project"}, "values": {"filled_shells": {"Ho 5d": {"electrons_per_atom": 2.4, "centre_eV": -1.19, "lower_mark_eV": -3.2, "upper_mark_eV": -0.2}}, "states_at_the_fermi_level_per_eV_per_atom": 0.88, "mean_states_per_eV_per_atom_in_ranges_from_the_fermi_level": {"−1.5 to 0 eV": 0.66, "−0.3 to 0 eV": 0.84, "0 to 0.3 eV": 0.98, "0 to 1.5 eV": 0.7}, "shares_at_the_fermi_level_percent": {"Ho 5d": 64, "the rest": 36}, "states_at_the_fermi_level_per_eV_per_atom_of_its_element": {"Ho 5d": 1.68}}, "ground_state": {"method": "r²SCAN", "program": "our DFT code", "energy_above_hull_meV_per_atom": 0, "magnetic_order_without_4f_moments": "none"}, "notes_on_the_results": {"notes": ["Within 1.5 eV of the Fermi level the density of states, per eV and atom and averaged over about 0.1 eV, is highest (1.21) at +0.50 eV. It stays above half of that from −0.78 to +0.88 eV. Within 1.5 eV of the Fermi level it is lowest (0.18) at +1.30 eV."]}, "run_times": {"this_property": ["Our DFT code, r²SCAN single point with density of states (12 atoms, 196 k-points, 1,183-point k-mesh for the density of states): 17 s on 16 vCPUs (AMD EPYC)."]}}